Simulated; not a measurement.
{"formula": "Ag3AsS4", "space_group": "Pmn2_1", "property": "large polarons", "method": {"name": "r²SCAN, by Fröhlich's model and Feynman's solution of it, from the band masses, the Born charges and the vibrations at Γ", "program": "dft", "known_error": "In our tests on six simple semiconductors and halides, the electrons' coupling lay within 20% of the value that follows from measurements in five (listed by Devreese, arXiv:cond-mat/0004497) and was half of it in CuCl (whose measured phonon we took from memory), and holes, edges of d or f bands and compounds of Pb, Bi or Po weren't tested."}, "notes": ["Spin–orbit coupling is left out. Where the edge is made of the p, d or f levels of As, it can change a mass severalfold, and the other values change with the mass.", "Masses are in electron masses, at the polar phonons' energy from each band edge, and α is the Fröhlich coupling. The model leaves out short-range forces, which can trap a carrier whatever its α.", "The remaining notes are on the crystal's structure and ground state.", "r²SCAN puts Cu's and Ag's filled d levels too high, so such a compound's gap is typically 0.6 to 1.1 eV too narrow, and can close."], "caution": "Some of these results are doubtful; see the notes after them.", "values": {"electron_frohlich_coupling": 0.364, "electron_polaron_binding_meV": 8.8, "electron_polaron_mass_m_e": 0.19, "hole_frohlich_coupling": 0.844, "hole_polaron_binding_meV": 20, "hole_polaron_mass_m_e": 0.99, "mean_longitudinal_polar_phonon_meV": 24}, "structure": {"cell": {"a": 7.818, "b": 6.987, "c": 6.613}, "sites": [["Ag", "2a", 0, 0.1499, 0], ["Ag", "4b", 0.2326, 0.3091, 0.4593], ["As", "2a", 0, 0.8141, 0.4786], ["S", "2a", 0, 0.1026, 0.6098], ["S", "2a", 0, 0.8133, 0.1478], ["S", "4b", 0.2293, 0.6589, 0.5833]], "relaxed_in": "r²SCAN", "starting_structure": "a measured one from the Crystallography Open Database"}, "ground_state": {"method": "r²SCAN", "program": "dft", "energy_above_hull_meV_per_atom": 0, "magnetic_order": "none"}, "notes_on_the_results": {"notes": ["ε∞ is 7.47 and ε₀ is 10.1, and 1/ε∞ − 1/ε₀, as a mean over directions, is 0.0347. The longitudinal polar modes that screen most lie between 10 and 49 meV. One mean stands for them only roughly.", "Electrons, at Γ: the conductivity mass is 0.17, and α uses ⟨√m⟩² = 0.17. Summed over the polar modes, α is 0.36, and with a mean phonon of 24 meV the length √(ħ/2mω) is 30.2 Å. The polaron is bound by 8.8 meV, and its mass is 0.19.", "Holes, at Γ: the conductivity mass is 0.81, and α uses ⟨√m⟩² = 0.95, over 2 bands. Summed over the polar modes, α is 0.84, and with a mean phonon of 24 meV the length √(ħ/2mω) is 13.0 Å. The polaron is bound by 20.4 meV, and its mass is 0.99. With the band's anisotropy, the coupling is taken to add to the polaron's mass as α = 1.12 would in a round band. By direction and band, the masses run from about 0.20 to 3.1 or more, so one mass stands for them only roughly. Another valley, 0.06 eV further from the gap, is left out.", "With so narrow a calculated gap, ε∞ and a light band's mass can be far off, and the polarons' values with them."]}, "run_times": {"this_property": ["r²SCAN DFPT Γ-point phonons, permittivity and Born charges with their ground state (16 atoms, 72 k-points, 1,200-point k-mesh for the field's response in a reduced basis): 36 min on 16 vCPUs (Intel Xeon).", "r²SCAN single point with band energies (16 atoms, 72 k-points, bands at 56 k-points): 27 s on 16 vCPUs (Intel Xeon).", "r²SCAN single point with band energies, 3 runs (16 atoms, 72 k-points, bands at 4 k-points): 36 to 49 s each on 4 vCPUs (Intel Xeon), summing to 2.2 min.", "Together these used 10 vCPU-hours."]}}